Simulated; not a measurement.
{"title": "Co dissolved in AuAl₂", "series": ["Co in intermetallic compounds, on a host atom's site", "Guests in AuAl₂, on the Al site", "Guests in AuAl₂, on the Au site"], "method": "Plane-wave PAW DFT in our DFT code, in a neutral periodic cell of the ideal crystal, of fixed size, at 0 K, with no zero-point energy or spin–orbit coupling. The learned potential PET-MAD-S 1.6 proposed starting structures, and gives none of the values. r²SCAN relaxed them with quicker settings: a 2×2×2 k-mesh, a smearing of 0.2 eV, coarser grids, larger cores for a host's late metals, and plane waves that fade out around 390 eV. r²SCAN's energies are single points at those structures, on a 6×6×6 mesh (interpolated from a coarser one) with that cutoff at 510 eV and a search for lower electronic and magnetic states, and are extrapolated from a smearing of 0.1 eV to none. PBEsol, RPBE and optB86b-vdW gave single points on the coarse mesh, with spin only where r²SCAN has moments and with those structures stretched to each one's own lattice, and take r²SCAN's correction for the mesh.", "definitions": "A solution energy is that of putting one guest atom in the crystal, and is positive where that costs energy. The guest comes from hexagonal close-packed Co, whose atoms' moments, in μB, are 1.8 in r²SCAN, 1.6 in PBEsol, 1.6 in RPBE and 1.6 in optB86b-vdW. A removed host atom goes to a reservoir at either of two limits. Each is where the host meets that pure element (face-centred cubic Au; face-centred cubic Al) or, if that comes first, where the other element's vacancies cost nothing. Each method has its own limits, which are named as in r²SCAN. These are outer bounds, which ignore antisites, the host's other compounds and any that the guest would form. A relaxation volume is by how much the defect would swell a free crystal, from the cell's pressure. The strain energy is roughly what that swelling would take off the solution energy, and hasn't been taken off. A route's highest saddle includes the making of any vacancy, and so is its activation energy in equilibrium, along its easiest direction. Routes and sites that aren't listed aren't compared, and may be lower.", "known_errors": "These solution energies haven't been checked against measurements. In compounds, activation energies were on average 51% off the measured ones, and 9 of 10 were too high. That misses our mark for the values. In tests, a final mesh 1.6 times as dense moved 9 solution energies by 0.03 eV on average (0.9% of their size, and 0.06 eV at most). Cells of twice the size moved 15 solution energies by 0.05 eV on average (1.4% of their size, and 0.19 eV at most). VASP in our DFT code's place moved 9 solution energies by 0.01 eV on average (0.3% of their size, and 0.03 eV at most).", "doubts": ["Some of these results are doubtful; see the notes after them."], "host": {"name": "AuAl₂", "structure": "fluorite", "space_group": "Fm-3m (225)", "r²SCAN lattice constants, Å": [6.012, 6.012, 6.012], "r²SCAN bulk modulus, GPa": 118, "supercell": "96 sites, at least 12.02 Å from their images", "formation energy, eV per atom": {"r²SCAN": -0.48, "PBEsol": -0.45, "RPBE": -0.42, "optB86b-vdW": -0.44}, "r²SCAN mean Bader charges, e": {"Au": -3.81, "Al": 1.9}, "r²SCAN chemical potentials, in eV from the pure elements'": {"Au-rich": {"Au": 0.0, "Al": -0.73}, "Al-rich": {"Au": -1.45, "Al": 0.0}}}, "sites": {"on the Au site": {"solution energy, eV": {"against pure Au": {"r²SCAN": 0.64, "PBEsol": 0.27, "RPBE": 0.1, "optB86b-vdW": 0.1}, "Au-rich": {"r²SCAN": 0.64, "PBEsol": 0.27, "RPBE": 0.1, "optB86b-vdW": 0.1}, "Al-rich": {"r²SCAN": -0.81, "PBEsol": -1.08, "RPBE": -1.15, "optB86b-vdW": -1.22}}, "agreement": "r²SCAN, PBEsol, RPBE and optB86b-vdW put its value against pure Au from 0.10 to 0.64 eV, a spread of 84% of r²SCAN's value.", "in r²SCAN": {"guest's nearest atoms' distances, Å": {"Al": [2.43, 2.43, 2.43, 2.43, 2.43, 2.43, 2.43, 2.43]}, "guest's Bader charge, e": -4.39, "guest's Bader volume, Å³": 34.2, "guest's moment, μB": 0.0, "relaxation volume, Å³": -8.7, "those distances in the perfect crystal, Å": {"Al": [2.6, 2.6, 2.6, 2.6, 2.6, 2.6, 2.6, 2.6]}, "guest's distance from the site, Å": 0.0, "largest move of a host atom, Å": 0.18, "strain energy of the fixed cell, eV": 0.02, "atoms around the guest (x y z from it, Å)": "Al 1.40 -1.40 -1.40; Al -1.40 -1.40 -1.40; Al 1.40 -1.40 1.40; Al -1.40 -1.40 1.40; Al 1.40 1.40 -1.40; Al -1.40 1.40 -1.40; Al 1.40 1.40 1.40; Al -1.40 1.40 1.40"}}, "on the Al site": {"solution energy, eV": {"against pure Al": {"r²SCAN": 1.61, "PBEsol": 1.82, "RPBE": 1.52, "optB86b-vdW": 1.72}, "Au-rich": {"r²SCAN": 0.89, "PBEsol": 1.15, "RPBE": 0.9, "optB86b-vdW": 1.06}, "Al-rich": {"r²SCAN": 1.61, "PBEsol": 1.82, "RPBE": 1.52, "optB86b-vdW": 1.72}}, "agreement": "r²SCAN, PBEsol, RPBE and optB86b-vdW put its value against pure Al from 1.52 to 1.82 eV, a spread of 19% of r²SCAN's value.", "in r²SCAN": {"guest's nearest atoms' distances, Å": {"Au": [2.64, 2.65, 2.65, 2.67], "Al": [2.88, 2.89, 2.89, 3.01, 3.01, 3.02]}, "guest's Bader charge, e": 0.31, "guest's Bader volume, Å³": 15.0, "guest's moment, μB": 1.97, "relaxation volume, Å³": -1.1, "those distances in the perfect crystal, Å": {"Au": [2.6, 2.6, 2.6, 2.6], "Al": [3.01, 3.01, 3.01, 3.01, 3.01, 3.01]}, "guest's distance from the site, Å": 0.06, "largest move of a host atom, Å": 0.09, "strain energy of the fixed cell, eV": 0.0, "atoms around the guest (x y z from it, Å)": "Au -1.49 -1.49 1.59; Au -1.50 1.59 -1.49; Au 1.59 -1.50 -1.49; Au 1.54 1.54 1.54; Al 0.03 0.03 -2.88; Al -2.89 0.03 0.04; Al 0.03 -2.89 0.04; Al 0.03 3.01 0.04; Al 3.01 0.03 0.04; Al 0.03 0.03 3.02"}}}, "compared": {"Au-rich": {"lowest of these sites": {"r²SCAN": "Au site", "PBEsol": "Au site", "RPBE": "Au site", "optB86b-vdW": "Au site"}, "each route's highest saddle over the guest on its lowest site, eV": {"by Al vacancies": {"r²SCAN": 2.22, "PBEsol": 2.82, "RPBE": 2.23, "optB86b-vdW": 2.73}}}, "Al-rich": {"lowest of these sites": {"r²SCAN": "Au site", "PBEsol": "Au site", "RPBE": "Au site", "optB86b-vdW": "Au site"}, "each route's highest saddle over the guest on its lowest site, eV": {"by Al vacancies": {"r²SCAN": 5.13, "PBEsol": 5.53, "RPBE": 4.74, "optB86b-vdW": 5.37}}}}, "notes_on_the_results": {"doubts": ["The route by Al vacancies has doubts, which its own record lists."]}, "run_times": ["r²SCAN relaxation of the perfect supercell, in our DFT code (96 atoms): 43 s on 16 vCPUs (AMD EPYC).", "r²SCAN single points at the full cutoff, on the fine mesh with a search for lower electronic states, and on the coarse mesh, in our DFT code, 3 runs (96 atoms): 32 to 48 s each on one H100.", "single points in PBEsol, RPBE, optB86b-vdW, in our DFT code, 3 runs (96 atoms): 10 to 22 s each on one H100.", "relaxations of a reference crystal or molecule in each functional, in our DFT code, 8 runs (1 to 3 atoms): 6 to 29 s each on 8 vCPUs (AMD EPYC, AMD EPYC 9755, Intel Xeon).", "a search for single sites' forms with the learned potential PET-MAD-S 1.6, which only proposes structures, 2 runs (96 atoms): 54 to 61 s each on 4 vCPUs (Intel Xeon).", "r²SCAN relaxations of one site, in our DFT code, 2 runs (96 atoms): 170 to 494 s each on 8 vCPUs (AMD EPYC 9755)."]}